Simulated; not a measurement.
{"series": "Ions by the loss of X from Mo(NtBu)2X2, in the gas", "what_changes": "the ligand X", "about": "These values are gathered from the members' own records, and the series may have further members that aren't given here. A pair of members is compared in the methods that have both. The methods disagree on it if two put it in opposite orders, each by more than any stated margin, and it's otherwise too close to tell if one is within that margin. Signs are counted likewise. A percentage is null where the mean size is within the margin. Agreement between methods doesn't show that they're right.", "quantities": [{"quantity": "the threshold at 0 K of dissociative attachment, with the electron on what is lost, in eV", "methods_and_checks": ["A threshold is the least energy that an electron has to bring for the parts at rest, with no barrier or resonance calculated, and a negative one means that the step gives out energy. Single points in PySCF, in a triple-zeta basis with diffuse functions (quadruple zeta for CCSD(T)), on ωB97X-D3(BJ) structures, with a shared spin–orbit shift and, unless the value is vertical, zero-point energy. A member may never have been made. Each ion has the lowest form that any start reached. Other isomers weren't searched for, and may lie lower. Thresholds of attachment aren't checked against measurements."], "members": [{"member": "e⁻ + Mo(NtBu)2H2 → Mo(NtBu)2H + H⁻ (X = H)", "ωB97M-V": 2.29, "PBE0-D3(BJ)": 2.38, "r²SCAN-D4": 2.36, "B2GP-PLYP-D3(BJ)": 2.62}, {"member": "e⁻ + Mo(NtBu)2Me2 → Mo(NtBu)2Me + CH3⁻ (X = Me)", "ωB97M-V": 2.89, "PBE0-D3(BJ)": 3.0, "r²SCAN-D4": 2.96, "B2GP-PLYP-D3(BJ)": 3.12}, {"member": "e⁻ + Mo(NtBu)2F2 → Mo(NtBu)2F + F⁻ (X = F)", "ωB97M-V": 2.03, "PBE0-D3(BJ)": 2.14, "r²SCAN-D4": 2.31, "B2GP-PLYP-D3(BJ)": 2.34}, {"member": "e⁻ + Mo(NtBu)2Cl2 → Mo(NtBu)2Cl + Cl⁻ (X = Cl)", "note": "In the reference determinant of B2GP-PLYP-D3(BJ), Mo(NtBu)2Cl is a mixture of spins (⟨S²⟩ is 0.91, against 0.75 for a pure doublet), which makes B2GP-PLYP-D3(BJ) less sure.", "ωB97M-V": 0.53, "PBE0-D3(BJ)": 0.69, "r²SCAN-D4": 0.75, "B2GP-PLYP-D3(BJ)": 1.06}, {"member": "e⁻ + Mo(NtBu)2Br2 → Mo(NtBu)2Br + Br⁻ (X = Br)", "note": "In the reference determinant of B2GP-PLYP-D3(BJ), Mo(NtBu)2Br is a mixture of spins (⟨S²⟩ is 0.91, against 0.75 for a pure doublet), which makes B2GP-PLYP-D3(BJ) less sure.", "ωB97M-V": 0.22, "PBE0-D3(BJ)": 0.38, "r²SCAN-D4": 0.42, "B2GP-PLYP-D3(BJ)": 0.83}, {"member": "e⁻ + Mo(NtBu)2(NH2)2 → Mo(NtBu)2(NH2) + NH2⁻ (X = NH2, amido)", "ωB97M-V": 2.88, "PBE0-D3(BJ)": 3.02, "r²SCAN-D4": 3.01, "B2GP-PLYP-D3(BJ)": 3.12}, {"member": "e⁻ + Mo(NtBu)2(NMe2)2 → Mo(NtBu)2(NMe2) + NMe2⁻ (X = NMe2, dimethylamido)", "ωB97M-V": 2.63, "PBE0-D3(BJ)": 2.72, "r²SCAN-D4": 2.66, "B2GP-PLYP-D3(BJ)": 2.99}, {"member": "e⁻ + Mo(NtBu)2(OH)2 → Mo(NtBu)2(OH) + OH⁻ (X = OH, hydroxo)", "ωB97M-V": 2.58, "PBE0-D3(BJ)": 2.72, "r²SCAN-D4": 2.81, "B2GP-PLYP-D3(BJ)": 2.84}], "agreement": {"margin": 0.05, "all methods": {"on_each_member's_sign": {"agree": 8, "disagree": 0}, "on_each_pair's_order": {"agree": 25, "disagree": 1, "too_close_to_tell": 2}}, "PBE0-D3(BJ) against ωB97M-V": {"on_each_member's_sign": {"agree": 8, "disagree": 0}, "on_each_pair's_order": {"agree": 26, "disagree": 0, "too_close_to_tell": 2}, "mean_difference": 0.125, "mean_absolute_difference_as_percent_of_the_mean_size": 6.2, "mean_absolute_difference_in_changes_between_members_as_percent_of_their_mean_size": 3.0}, "r²SCAN-D4 against ωB97M-V": {"on_each_member's_sign": {"agree": 8, "disagree": 0}, "on_each_pair's_order": {"agree": 25, "disagree": 0, "too_close_to_tell": 3}, "mean_difference": 0.154, "mean_absolute_difference_as_percent_of_the_mean_size": 7.7, "mean_absolute_difference_in_changes_between_members_as_percent_of_their_mean_size": 9.4}, "B2GP-PLYP-D3(BJ) against ωB97M-V": {"on_each_member's_sign": {"agree": 8, "disagree": 0}, "on_each_pair's_order": {"agree": 26, "disagree": 0, "too_close_to_tell": 2}, "mean_difference": 0.359, "mean_absolute_difference_as_percent_of_the_mean_size": 17.9, "mean_absolute_difference_in_changes_between_members_as_percent_of_their_mean_size": 13.6}}}, {"quantity": "the threshold at 0 K of dissociative ionisation, in eV", "methods_and_checks": ["A threshold is the least energy that an electron has to bring for the parts at rest, with no barrier or resonance calculated, and a negative one means that the step gives out energy. Single points in PySCF, in a triple-zeta basis with diffuse functions (quadruple zeta for CCSD(T)), on ωB97X-D3(BJ) structures, with a shared spin–orbit shift and, unless the value is vertical, zero-point energy. A member may never have been made. Each ion has the lowest form that any start reached. Other isomers weren't searched for, and may lie lower. The check that follows covers only the members that are marked as within it. On 16 measured thresholds of dissociative ionisation (of halomethanes, three hydrides and three carbonyls), ωB97M-V is off by a mean of 0.25 eV (2.1%), which passes the limit of 3% that was set beforehand, as do its trends."], "members": [{"member": "e⁻ + Mo(NtBu)2H2 → Mo(NtBu)2H⁺ + H + 2 e⁻ (X = H)", "ωB97M-V": 9.68, "PBE0-D3(BJ)": 9.46, "r²SCAN-D4": 9.51, "B2GP-PLYP-D3(BJ)": 9.31}, {"member": "e⁻ + Mo(NtBu)2Me2 → Mo(NtBu)2Me⁺ + CH3 + 2 e⁻ (X = Me)", "ωB97M-V": 9.51, "PBE0-D3(BJ)": 9.34, "r²SCAN-D4": 9.22, "B2GP-PLYP-D3(BJ)": 9.16}, {"member": "e⁻ + Mo(NtBu)2Cl2 → Mo(NtBu)2Cl⁺ + Cl + 2 e⁻ (X = Cl)", "ωB97M-V": 11.51, "PBE0-D3(BJ)": 11.44, "r²SCAN-D4": 11.48, "B2GP-PLYP-D3(BJ)": 11.4}, {"member": "e⁻ + Mo(NtBu)2Br2 → Mo(NtBu)2Br⁺ + Br + 2 e⁻ (X = Br)", "ωB97M-V": 10.78, "PBE0-D3(BJ)": 10.81, "r²SCAN-D4": 10.85, "B2GP-PLYP-D3(BJ)": 10.81}, {"member": "e⁻ + Mo(NtBu)2(NH2)2 → Mo(NtBu)2(NH2)⁺ + NH2 + 2 e⁻ (X = NH2, amido)", "ωB97M-V": 10.27, "PBE0-D3(BJ)": 10.1, "r²SCAN-D4": 10.03, "B2GP-PLYP-D3(BJ)": 10.01}, {"member": "e⁻ + Mo(NtBu)2(NMe2)2 → Mo(NtBu)2(NMe2)⁺ + NMe2 + 2 e⁻ (X = NMe2, dimethylamido)", "ωB97M-V": 9.56, "PBE0-D3(BJ)": 9.4, "r²SCAN-D4": 9.28, "B2GP-PLYP-D3(BJ)": 9.39}, {"member": "e⁻ + Mo(NtBu)2(OH)2 → Mo(NtBu)2(OH)⁺ + OH + 2 e⁻ (X = OH, hydroxo)", "ωB97M-V": 11.39, "PBE0-D3(BJ)": 11.24, "r²SCAN-D4": 11.28, "B2GP-PLYP-D3(BJ)": 11.2}], "agreement": {"margin": 0.05, "all methods": {"on_each_member's_sign": {"agree": 7, "disagree": 0}, "on_each_pair's_order": {"agree": 19, "disagree": 1, "too_close_to_tell": 1}}, "PBE0-D3(BJ) against ωB97M-V": {"on_each_member's_sign": {"agree": 7, "disagree": 0}, "on_each_pair's_order": {"agree": 20, "disagree": 0, "too_close_to_tell": 1}, "mean_difference": -0.13, "mean_absolute_difference_as_percent_of_the_mean_size": 1.3, "mean_absolute_difference_in_changes_between_members_as_percent_of_their_mean_size": 9.0}, "r²SCAN-D4 against ωB97M-V": {"on_each_member's_sign": {"agree": 7, "disagree": 0}, "on_each_pair's_order": {"agree": 20, "disagree": 0, "too_close_to_tell": 1}, "mean_difference": -0.15, "mean_absolute_difference_as_percent_of_the_mean_size": 1.6, "mean_absolute_difference_in_changes_between_members_as_percent_of_their_mean_size": 15.9}, "B2GP-PLYP-D3(BJ) against ωB97M-V": {"on_each_member's_sign": {"agree": 7, "disagree": 0}, "on_each_pair's_order": {"agree": 19, "disagree": 1, "too_close_to_tell": 1}, "mean_difference": -0.203, "mean_absolute_difference_as_percent_of_the_mean_size": 2.0, "mean_absolute_difference_in_changes_between_members_as_percent_of_their_mean_size": 16.4}}}, {"quantity": "the threshold at 0 K of dissociative attachment, with the electron on what remains, in eV", "methods_and_checks": ["A threshold is the least energy that an electron has to bring for the parts at rest, with no barrier or resonance calculated, and a negative one means that the step gives out energy. Single points in PySCF, in a triple-zeta basis with diffuse functions (quadruple zeta for CCSD(T)), on ωB97X-D3(BJ) structures, with a shared spin–orbit shift and, unless the value is vertical, zero-point energy. A member may never have been made. Each ion has the lowest form that any start reached. Other isomers weren't searched for, and may lie lower. Thresholds of attachment aren't checked against measurements."], "members": [{"member": "e⁻ + Mo(NtBu)2H2 → Mo(NtBu)2H⁻ + H (X = H)", "note": "The singlet of Mo(NtBu)2H⁻ lies too close to its triplet to be sure of its spin.", "ωB97M-V": 1.65, "PBE0-D3(BJ)": 1.69, "r²SCAN-D4": 1.82, "B2GP-PLYP-D3(BJ)": 2.12}, {"member": "e⁻ + Mo(NtBu)2Me2 → Mo(NtBu)2Me⁻ + CH3 (X = Me)", "note": "The methods disagree on the spin of Mo(NtBu)2Me⁻: the triplet is lower in PBE0-D3(BJ), by up to 0.04 eV. The relaxed Mo(NtBu)2Me⁻ is taken as the singlet in every method.", "ωB97M-V": 1.68, "PBE0-D3(BJ)": 1.93, "r²SCAN-D4": 1.87, "B2GP-PLYP-D3(BJ)": 2.03}, {"member": "e⁻ + Mo(NtBu)2Cl2 → Mo(NtBu)2Cl⁻ + Cl (X = Cl)", "note": "ωB97M-V lies 0.36 eV outside the other functionals' range for this value, so the main value is unsure. In smaller compounds of transition metals where it did so, CCSD(T) usually lay towards the others.", "ωB97M-V": 2.36, "PBE0-D3(BJ)": 2.72, "r²SCAN-D4": 2.88, "B2GP-PLYP-D3(BJ)": 2.89}, {"member": "e⁻ + Mo(NtBu)2Br2 → Mo(NtBu)2Br⁻ + Br (X = Br)", "note": "ωB97M-V lies 0.44 eV outside the other functionals' range for this value, so the main value is unsure. In smaller compounds of transition metals where it did so, CCSD(T) usually lay towards the others.", "ωB97M-V": 1.67, "PBE0-D3(BJ)": 2.11, "r²SCAN-D4": 2.23, "B2GP-PLYP-D3(BJ)": 2.36}, {"member": "e⁻ + Mo(NtBu)2(NH2)2 → Mo(NtBu)2(NH2)⁻ + NH2 (X = NH2, amido)", "ωB97M-V": 2.32, "PBE0-D3(BJ)": 2.58, "r²SCAN-D4": 2.59, "B2GP-PLYP-D3(BJ)": 2.71}, {"member": "e⁻ + Mo(NtBu)2(NMe2)2 → Mo(NtBu)2(NMe2)⁻ + NMe2 (X = NMe2, dimethylamido)", "ωB97M-V": 1.86, "PBE0-D3(BJ)": 2.13, "r²SCAN-D4": 2.09, "B2GP-PLYP-D3(BJ)": 2.41}, {"member": "e⁻ + Mo(NtBu)2(OH)2 → Mo(NtBu)2(OH)⁻ + OH (X = OH, hydroxo)", "ωB97M-V": 2.86, "PBE0-D3(BJ)": 3.11, "r²SCAN-D4": 3.27, "B2GP-PLYP-D3(BJ)": 3.27}], "agreement": {"margin": 0.05, "all methods": {"on_each_member's_sign": {"agree": 7, "disagree": 0}, "on_each_pair's_order": {"agree": 16, "disagree": 2, "too_close_to_tell": 3}}, "PBE0-D3(BJ) against ωB97M-V": {"on_each_member's_sign": {"agree": 7, "disagree": 0}, "on_each_pair's_order": {"agree": 16, "disagree": 0, "too_close_to_tell": 5}, "mean_difference": 0.267, "mean_absolute_difference_as_percent_of_the_mean_size": 13.0, "mean_absolute_difference_in_changes_between_members_as_percent_of_their_mean_size": 25.5}, "r²SCAN-D4 against ωB97M-V": {"on_each_member's_sign": {"agree": 7, "disagree": 0}, "on_each_pair's_order": {"agree": 16, "disagree": 1, "too_close_to_tell": 4}, "mean_difference": 0.336, "mean_absolute_difference_as_percent_of_the_mean_size": 16.3, "mean_absolute_difference_in_changes_between_members_as_percent_of_their_mean_size": 35.6}, "B2GP-PLYP-D3(BJ) against ωB97M-V": {"on_each_member's_sign": {"agree": 7, "disagree": 0}, "on_each_pair's_order": {"agree": 16, "disagree": 0, "too_close_to_tell": 5}, "mean_difference": 0.484, "mean_absolute_difference_as_percent_of_the_mean_size": 23.5, "mean_absolute_difference_in_changes_between_members_as_percent_of_their_mean_size": 25.8}}}]}